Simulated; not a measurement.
{"series": "Loss of Cl from BClₙ(NH2)₃₋ₙ as a radical, in the gas", "what_changes": "the number of Cl ligands, n", "about": "These values are gathered from the members' own records, and the series may have further members that aren't given here. A pair of members is compared in the methods that have both. The methods disagree on it if two put it in opposite orders, each by more than any stated margin, and it's otherwise too close to tell if one is within that margin. Signs are counted likewise. A percentage is null where the mean size is within the margin. Agreement between methods doesn't show that they're right.", "quantities": [{"quantity": "the reaction's enthalpy at 298 K, in kJ/mol", "methods_and_checks": ["Single points, in Gaussian bases, on PBE0-D3(BJ) structures, with shared vibrational and spin–orbit terms. CCSD(T) is in a triple-zeta basis, with MP2's correction to quadruple zeta. A member may never have been made. The check that follows covers only the members that are marked as within it. On 36 measured main-group bond enthalpies (nearly all to H, halogens or alkyls, and none of them to Ga or In), ωB97M-V is off by a mean of 10 kJ/mol (3.1%), and passes the marks that were set beforehand."], "members": [{"member": "BCl(NH2)2", "ωB97M-V": 526.2, "PBE0-D3(BJ)": 509.2, "r²SCAN-D4": 503.4, "ωB97M(2)": 519.5, "CCSD(T)": 512.4}, {"member": "BCl2(NH2)", "ωB97M-V": 513.3, "PBE0-D3(BJ)": 497.3, "r²SCAN-D4": 490.5, "ωB97M(2)": 506.9, "CCSD(T)": 498.5}, {"member": "BCl3", "ωB97M-V": 503.8, "PBE0-D3(BJ)": 488.6, "r²SCAN-D4": 481.4, "ωB97M(2)": 497.6, "CCSD(T)": 488.1}], "agreement": {"margin": 4.0, "all methods": {"on_each_member's_sign": {"agree": 3, "disagree": 0}, "on_each_pair's_order": {"agree": 3, "disagree": 0}}, "PBE0-D3(BJ) against ωB97M-V": {"on_each_member's_sign": {"agree": 3, "disagree": 0}, "on_each_pair's_order": {"agree": 3, "disagree": 0}, "mean_difference": -16.1, "mean_absolute_difference_as_percent_of_the_mean_size": 3.1, "mean_absolute_difference_in_changes_between_members_as_percent_of_their_mean_size": 8.0}, "r²SCAN-D4 against ωB97M-V": {"on_each_member's_sign": {"agree": 3, "disagree": 0}, "on_each_pair's_order": {"agree": 3, "disagree": 0}, "mean_difference": -22.7, "mean_absolute_difference_as_percent_of_the_mean_size": 4.4, "mean_absolute_difference_in_changes_between_members_as_percent_of_their_mean_size": 1.8}, "ωB97M(2) against ωB97M-V": {"on_each_member's_sign": {"agree": 3, "disagree": 0}, "on_each_pair's_order": {"agree": 3, "disagree": 0}, "mean_difference": -6.43, "mean_absolute_difference_as_percent_of_the_mean_size": 1.3, "mean_absolute_difference_in_changes_between_members_as_percent_of_their_mean_size": 2.2}, "CCSD(T) against ωB97M-V": {"on_each_member's_sign": {"agree": 3, "disagree": 0}, "on_each_pair's_order": {"agree": 3, "disagree": 0}, "mean_difference": -14.8, "mean_absolute_difference_as_percent_of_the_mean_size": 2.9, "mean_absolute_difference_in_changes_between_members_as_percent_of_their_mean_size": 8.5}}}, {"quantity": "the length of the bond that breaks, in Å", "methods_and_checks": ["Relaxed in PBE0-D3(BJ), in the DFT code. On 33 measured gas-phase bond lengths, PBE0-D3(BJ) is off by a mean of 0.009 Å (0.5%), and passes the marks that were set beforehand."], "members": [{"member": "BCl(NH2)2", "PBE0-D3(BJ)": 1.789}, {"member": "BCl2(NH2)", "PBE0-D3(BJ)": 1.761}, {"member": "BCl3", "PBE0-D3(BJ)": 1.737}]}]}